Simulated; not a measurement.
{"material": "amorphous Si₀.₇Hf₀.₃O₂ on monolayer WSe₂", "family": "amorphous insulators on monolayer channels", "design": {"channel": "WSe2", "host": "Si", "guest": "Hf", "share": 0.3, "nitrogen": 0}, "what": "one periodic stack of amorphous Si₀.₇Hf₀.₃O₂ and monolayer WSe₂, with two interfaces", "formula": "Hf13W12H8O90Se24Si30", "method": "A stack is periodic, with one perfect trigonal prismatic sheet of 12 formula units between the two faces of a film of the insulator. The film was melted and quenched alone by the learned potential PET-MAD, with every mass set to 25 u, and four hydrogens on each face, which extra anions balance (two H₂O in an oxide). Restraints kept it within 21 Å, the anions apart, and each hydrogen on an anion near its face. That potential, with D3's dispersion, laid the sheet on the film and set the stack's height. Then r²SCAN+rVV10 relaxed its atoms for up to about eight steps at Γ, and r²SCAN at one other k-point lined up the sheet and the film's middle by the potentials at their atoms. The insulator's edges are medians over 6 cells of the glass alone, which PET-MAD quenched and r²SCAN relaxed. They are from PBE0 with 1/ε∞ of exact exchange, in one snapshot of PET-MAD's zero-point and 300 K vibrations. The sheet is cut from the 2H crystal, as r²SCAN+rVV10 relaxes that. Its edges are the free sheet's in HSE06, each moved as spin–orbit coupling moves r²SCAN's. The code is our DFT code, but for the crystal, the spin–orbit shifts and the glass's ε∞, which are VASP's.", "check_against_measurements": {"summary": "This method failed its check, against 20 barriers for holes by photoemission on MoS₂ and WS₂ of one or more layers. A change of insulator was 1.31 eV off (root mean square), where 0.5 was allowed and predicting no change gives 1.28. The values were 1.0 eV off, and the worst, one each of TiO₂ and ZnO, 2.5 eV. Three changes of channel on silica were 0.95 eV off, against 0.57. Six conduction edges by internal photoemission were from 0.4 eV too low to 1.4 eV too high. These figures are from before hydrogen was tethered to the anions in the melt. The channel's gap, which the barrier for electrons subtracts, is unchecked, as are the density, the permittivity and the bonds.", "properties": {}}, "caveats": ["The barriers rest on the dipoles of the film's faces, which the potential and the assumed amount of hydrogen set, and the standard errors leave that out. The potential feels no long-range field, and nothing keeps a film unpolarised. So a stack's barriers are for the film's middle, between faces whose own can differ by 2 eV. An insulator that is grown on a sheet may meet it quite differently, and its screening of the sheet's gap isn't included.", "A stack has a gap if r²SCAN gives it over 0.3 eV at its one k-point. The others are averaged in, and the mean is unsound if they are the majority.", "By our own rule, a cell is partly crystallised if its cations' strongest Bragg peak is over half a perfect crystal's. Glassy ones have 0.15 to 0.4 of it, and some lie between.", "The hybrid's gaps of these glasses can miss those of real films by about 2 eV either way. Silica's is 9.9 eV against a measured 8.9 (Afanas'ev and Stesmans, 2000).", "The quick quench leaves defects in some films, such as molecules of water, or silicon with under four anions."], "against_photoemission": "This very pair wasn't compared. In the check's SiO₂ on multilayer WSe₂, the insulator's conduction edge over the channel's valence edge is 0.41 eV below one group's measured value. This design may miss by another amount.", "this_stack": {"electron_barrier_ev": 2.184, "hole_barrier_ev": 4.498, "r2scan_gap_at_one_k_point_ev": 2.288}, "mean_of_all_stacks": {"electron_barrier_ev": 1.979, "hole_barrier_ev": 4.705, "percent_with_a_gap": 100.0}, "partly_crystallised": false, "strongest_bragg_peak_of_the_cations": 0.264, "closest_pair_across_without_hydrogen": {"atoms": "Se–O", "angstrom": 3.06}, "hydrogens_on_no_anion": 0, "oxygens_with_two_or_more_hydrogens": 0, "silicons_with_under_four_anions": 0, "quench_ps": 14.1, "structure_from_learned_potential": {"lattice_angstrom": [[11.424, 0.0, 0.0], [-5.712, 9.894, 0.0], [0.0, 0.0, 28.518]], "sites_fractional": [["W", 0.1689, 0.6702, 0.0578], ["Se", 0.8352, 0.3354, 0.9997], ["Se", 0.8354, 0.3363, 0.1163], ["W", 0.3356, 0.0024, 0.0581], ["Se", 0.0019, 0.669, 0.9995], ["Se", 0.0016, 0.6698, 0.116], ["W", 0.1693, 0.1698, 0.058], ["Se", 0.8351, 0.8363, 0.9992], ["Se", 0.8343, 0.8358, 0.1148], ["W", 0.3355, 0.5033, 0.0581], ["Se", 0.0027, 0.1699, 0.9997], ["Se", 0.0021, 0.1693, 0.1161], ["W", 0.5008, 0.8356, 0.0583], ["Se", 0.1689, 0.5029, 0.9997], ["Se", 0.1686, 0.5037, 0.116], ["W", 0.5018, 0.3354, 0.0576], ["Se", 0.169, 0.0027, 1.0], ["Se", 0.1678, 0.0023, 0.1162], ["W", 0.6678, 0.669, 0.0574], ["Se", 0.3354, 0.3371, 0.9999], ["Se", 0.3361, 0.3361, 0.1159], ["W", 0.8353, 0.003, 0.0578], ["Se", 0.501, 0.6695, 0.9995], ["Se", 0.5024, 0.6694, 0.1163], ["W", 0.6682, 0.1694, 0.0582], ["Se", 0.3356, 0.8363, 0.9996], ["Se", 0.3347, 0.836, 0.1166], ["W", 0.8352, 0.5024, 0.0578], ["Se", 0.5019, 0.1688, 0.9995], ["Se", 0.5015, 0.1692, 0.1164], ["W", 0.0016, 0.8357, 0.0576], ["Se", 0.6687, 0.5023, 0.9994], ["Se", 0.6682, 0.5029, 0.1157], ["W", 0.0022, 0.3365, 0.058], ["Se", 0.6679, 0.0024, 0.0003], ["Se", 0.6688, 0.0025, 0.1164], ["Si", 0.2981, 0.9486, 0.4623], ["O", 0.7884, 0.1105, 0.5802], ["O", 0.382, 0.6374, 0.576], ["Si", 0.0793, 0.2971, 0.6298], ["O", 0.4091, 0.647, 0.2745], ["Si", 0.2295, 0.1517, 0.6512], ["Si", 0.2383, 0.8305, 0.3624], ["O", 0.6684, 0.1441, 0.6544], ["O", 0.6848, 0.0346, 0.8896], ["O", 0.459, 0.591, 0.6563], ["O", 0.7934, 0.7406, 0.3804], ["O", 0.8726, 0.0847, 0.8265], ["Hf", 0.1729, 0.3771, 0.4553], ["O", 0.5816, 0.7008, 0.5164], ["O", 0.2039, 0.5411, 0.4236], ["Si", 0.1466, 0.752, 0.5453], ["O", 0.3379, 0.2302, 0.6114], ["O", 0.4534, 0.3187, 0.7736], ["O", 0.7583, 0.5638, 0.5466], ["O", 0.1196, 0.9449, 0.7372], ["Hf", 0.5147, 0.334, 0.3156], ["O", 0.2352, 0.4004, 0.2099], ["O", 0.1401, 0.5151, 0.7843], ["O", 0.0443, 0.291, 0.3945], ["O", 0.9233, 0.5705, 0.4814], ["O", 0.9022, 0.9908, 0.7493], ["O", 0.2235, 0.8137, 0.5949], ["O", 0.1996, 0.0284, 0.269], ["Si", 0.1699, 0.9659, 0.7906], ["Si", 0.8178, 0.6069, 0.7652], ["O", 0.7037, 0.3769, 0.3179], ["O", 0.9321, 0.2549, 0.6522], ["Si", 0.4194, 0.303, 0.5641], ["O", 0.5745, 0.9913, 0.7283], ["O", 0.6633, 0.8225, 0.435], ["O", 0.2954, 0.8699, 0.4151], ["Si", 0.1636, 0.1314, 0.2956], ["O", 0.6727, 0.756, 0.259], ["O", 0.2285, 0.6958, 0.3421], ["O", 0.0433, 0.1541, 0.2756], ["O", 0.1564, 0.786, 0.6855], ["O", 0.1988, 0.0157, 0.4606], ["O", 0.5196, 0.2954, 0.8566], ["O", 0.3206, 0.4996, 0.4979], ["O", 0.0791, 0.1622, 0.4911], ["Si", 0.9862, 0.1017, 0.7886], ["Hf", 0.3136, 0.2344, 0.836], ["O", 0.0695, 0.2546, 0.7684], ["O", 0.9596, 0.6285, 0.7444], ["Si", 0.6926, 0.4028, 0.5355], ["O", 0.9197, 0.8133, 0.6778], ["Si", 0.5435, 0.0715, 0.6891], ["O", 0.3576, 0.7794, 0.7613], ["O", 0.8499, 0.7024, 0.8117], ["O", 0.8851, 0.9496, 0.214], ["O", 0.326, 0.2094, 0.5216], ["O", 0.2684, 0.1769, 0.8993], ["Si", 0.7157, 0.8101, 0.4875], ["O", 0.1403, 0.8168, 0.8074], ["O", 0.7361, 0.446, 0.78], ["Si", 0.8776, 0.6678, 0.5113], ["Hf", 0.5579, 0.2429, 0.4324], ["Hf", 0.9616, 0.1719, 0.3412], ["Si", 0.4378, 0.5761, 0.5352], ["Si", 0.1961, 0.4075, 0.7815], ["O", 0.0622, 0.2495, 0.5761], ["Si", 0.791, 0.1201, 0.636], ["O", 0.4029, 0.9769, 0.6616], ["O", 0.1917, 0.4562, 0.6358], ["Si", 0.8265, 0.8079, 0.2419], ["Hf", 0.9193, 0.1545, 0.5282], ["O", 0.718, 0.6455, 0.7344], ["O", 0.8259, 0.6971, 0.2052], ["O", 0.994, 0.3547, 0.4937], ["Si", 0.5519, 0.6748, 0.2958], ["O", 0.3022, 0.2787, 0.2981], ["O", 0.0996, 0.0753, 0.348], ["O", 0.3204, 0.4697, 0.744], ["Si", 0.2197, 0.162, 0.4777], ["O", 0.3229, 0.0749, 0.8046], ["O", 0.5817, 0.7678, 0.7327], ["O", 0.9253, 0.4701, 0.3669], ["O", 0.8202, 0.3752, 0.5421], ["Si", 0.4521, 0.2764, 0.7185], ["O", 0.3241, 0.7149, 0.6559], ["Si", 0.078, 0.878, 0.6858], ["Hf", 0.2943, 0.4461, 0.2746], ["O", 0.529, 0.411, 0.6894], ["Hf", 0.7871, 0.8584, 0.7049], ["Si", 0.3393, 0.0208, 0.2769], ["O", 0.451, 0.0729, 0.4663], ["O", 0.4626, 0.1735, 0.2756], ["O", 0.1277, 0.2069, 0.6593], ["O", 0.8002, 0.9616, 0.5081], ["O", 0.3052, 0.1728, 0.7012], ["O", 0.6893, 0.1665, 0.8157], ["O", 0.5372, 0.1918, 0.7227], ["O", 0.0922, 0.5882, 0.5432], ["Si", 0.3363, 0.5943, 0.6293], ["O", 0.7735, 0.9813, 0.6605], ["Hf", 0.9659, 0.8691, 0.3512], ["O", 0.0137, 0.7697, 0.5409], ["Si", 0.2814, 0.8265, 0.6466], ["O", 0.638, 0.3762, 0.482], ["O", 0.2528, 0.8407, 0.505], ["O", 0.564, 0.3068, 0.5682], ["Hf", 0.1113, 0.509, 0.3651], ["Hf", 0.6025, 0.2679, 0.7963], ["O", 0.3325, 0.9583, 0.3285], ["O", 0.4732, 0.2806, 0.3797], ["O", 0.5859, 0.7543, 0.3455], ["O", 0.4578, 0.459, 0.5611], ["Hf", 0.1518, 0.6858, 0.7623], ["O", 0.3462, 0.9256, 0.236], ["O", 0.277, 0.2809, 0.4392], ["Si", 0.5199, 0.8546, 0.7588], ["O", 0.1401, 0.4084, 0.3128], ["O", 0.7064, 0.2508, 0.3971], ["O", 0.9177, 0.8213, 0.2866], ["O", 0.2575, 0.3721, 0.8279], ["O", 0.5135, 0.5136, 0.2995], ["Hf", 0.5033, 0.5569, 0.7175], ["Si", 0.7149, 0.0463, 0.8337], ["O", 0.8205, 0.7502, 0.4828], ["O", 0.605, 0.9064, 0.8078], ["O", 0.152, 0.989, 0.6447], ["Si", 0.7917, 0.333, 0.3506], ["Si", 0.7116, 0.8222, 0.3822], ["O", 0.086, 0.8047, 0.3657], ["O", 0.833, 0.9737, 0.363], ["Si", 0.9619, 0.4724, 0.5134], ["O", 0.8356, 0.2333, 0.3242], ["O", 0.1016, 0.063, 0.8114], ["H", 0.1535, 0.3174, 0.2029], ["H", 0.3574, 0.8517, 0.2465], ["H", 0.8156, 0.6165, 0.2195], ["H", 0.9397, 0.0298, 0.2333], ["H", 0.5256, 0.2653, 0.8876], ["H", 0.2308, 0.1209, 0.9266], ["H", 0.7141, 0.9852, 0.9088], ["H", 0.9351, 0.7262, 0.8262]]}, "structure_after_r2scan": {"lattice_angstrom": [[11.424, 0.0, 0.0], [-5.712, 9.894, 0.0], [0.0, 0.0, 28.518]], "sites_fractional": [["W", 0.1419, 0.6534, 0.0561], ["Se", 0.8082, 0.3192, 0.9975], ["Se", 0.8087, 0.3199, 0.1147], ["W", 0.3093, 0.9864, 0.0563], ["Se", 0.975, 0.6528, 0.9974], ["Se", 0.9749, 0.6529, 0.1145], ["W", 0.142, 0.1536, 0.0562], ["Se", 0.8079, 0.8198, 0.9973], ["Se", 0.8072, 0.8193, 0.1138], ["W", 0.3085, 0.4868, 0.0566], ["Se", 0.9756, 0.1534, 0.9974], ["Se", 0.9757, 0.1538, 0.1149], ["W", 0.4745, 0.8187, 0.0568], ["Se", 0.1422, 0.4867, 0.9976], ["Se", 0.1413, 0.4869, 0.1147], ["W", 0.4754, 0.3192, 0.0559], ["Se", 0.1421, 0.9862, 0.9982], ["Se", 0.1413, 0.986, 0.1147], ["W", 0.6411, 0.6526, 0.0559], ["Se", 0.3089, 0.3214, 0.998], ["Se", 0.3094, 0.3194, 0.1146], ["W", 0.8094, 0.9869, 0.0562], ["Se", 0.4742, 0.653, 0.9977], ["Se", 0.4754, 0.6523, 0.1154], ["W", 0.6417, 0.1532, 0.0564], ["Se", 0.3092, 0.8198, 0.9978], ["Se", 0.308, 0.8195, 0.1151], ["W", 0.8084, 0.4861, 0.056], ["Se", 0.4755, 0.1528, 0.9974], ["Se", 0.4752, 0.1531, 0.115], ["W", 0.9741, 0.819, 0.056], ["Se", 0.6417, 0.486, 0.9973], ["Se", 0.6415, 0.4861, 0.1145], ["W", 0.9753, 0.3199, 0.056], ["Se", 0.641, 0.9851, 0.9987], ["Se", 0.6424, 0.9865, 0.1151], ["Si", 0.301, 0.9512, 0.4627], ["O", 0.7949, 0.1179, 0.5806], ["O", 0.3916, 0.6409, 0.577], ["Si", 0.0856, 0.299, 0.6301], ["O", 0.4131, 0.6557, 0.2766], ["Si", 0.2373, 0.1547, 0.6525], ["Si", 0.244, 0.8341, 0.3625], ["O", 0.675, 0.1481, 0.6556], ["O", 0.689, 0.0432, 0.8891], ["O", 0.4654, 0.5918, 0.6576], ["O", 0.8051, 0.7498, 0.3799], ["O", 0.8762, 0.0859, 0.8258], ["Hf", 0.1815, 0.3785, 0.4555], ["O", 0.5885, 0.7035, 0.5162], ["O", 0.2168, 0.5436, 0.4241], ["Si", 0.155, 0.7568, 0.546], ["O", 0.3507, 0.2374, 0.6146], ["O", 0.4592, 0.3215, 0.7752], ["O", 0.7667, 0.568, 0.5473], ["O", 0.1234, 0.9449, 0.7375], ["Hf", 0.5305, 0.348, 0.3131], ["O", 0.2441, 0.4115, 0.2105], ["O", 0.1453, 0.5165, 0.784], ["O", 0.0551, 0.2928, 0.3958], ["O", 0.9316, 0.5767, 0.4817], ["O", 0.9056, 0.9907, 0.7484], ["O", 0.2293, 0.8155, 0.5962], ["O", 0.2132, 0.0334, 0.2707], ["Si", 0.173, 0.9663, 0.7909], ["Si", 0.8232, 0.6107, 0.7663], ["O", 0.7178, 0.3877, 0.3191], ["O", 0.9393, 0.2585, 0.6531], ["Si", 0.4273, 0.3057, 0.5658], ["O", 0.5817, 0.9933, 0.7288], ["O", 0.6752, 0.8308, 0.4351], ["O", 0.2893, 0.8647, 0.4168], ["Si", 0.1765, 0.139, 0.2947], ["O", 0.6772, 0.7735, 0.2585], ["O", 0.234, 0.6982, 0.343], ["O", 0.055, 0.1593, 0.2742], ["O", 0.1625, 0.7868, 0.6864], ["O", 0.198, 0.0138, 0.4637], ["O", 0.521, 0.2932, 0.8588], ["O", 0.3266, 0.5012, 0.4994], ["O", 0.0844, 0.1648, 0.4926], ["Si", 0.9893, 0.1017, 0.788], ["Hf", 0.3161, 0.2336, 0.8373], ["O", 0.0735, 0.2548, 0.7678], ["O", 0.9642, 0.6312, 0.7453], ["Si", 0.6991, 0.4072, 0.5351], ["O", 0.9258, 0.8151, 0.6773], ["Si", 0.55, 0.0746, 0.6903], ["O", 0.3634, 0.7816, 0.7615], ["O", 0.855, 0.7095, 0.812], ["O", 0.8912, 0.9525, 0.2105], ["O", 0.3268, 0.2064, 0.5258], ["O", 0.2579, 0.1655, 0.8982], ["Si", 0.7233, 0.8152, 0.4877], ["O", 0.1466, 0.8183, 0.8075], ["O", 0.7408, 0.4513, 0.7829], ["Si", 0.8857, 0.6731, 0.512], ["Hf", 0.5588, 0.254, 0.4308], ["Hf", 0.9757, 0.1818, 0.34], ["Si", 0.4458, 0.579, 0.5357], ["Si", 0.1996, 0.4074, 0.7819], ["O", 0.0676, 0.2531, 0.5763], ["Si", 0.7976, 0.1246, 0.6365], ["O", 0.4089, 0.9788, 0.663], ["O", 0.1992, 0.4578, 0.6364], ["Si", 0.8273, 0.8132, 0.2405], ["Hf", 0.9247, 0.1603, 0.5282], ["O", 0.7242, 0.6483, 0.7351], ["O", 0.8049, 0.6841, 0.209], ["O", 0.0023, 0.3602, 0.4937], ["Si", 0.5592, 0.6859, 0.2956], ["O", 0.315, 0.2871, 0.2963], ["O", 0.1122, 0.0858, 0.3475], ["O", 0.3256, 0.4699, 0.7447], ["Si", 0.2242, 0.1617, 0.4807], ["O", 0.326, 0.0771, 0.8043], ["O", 0.5877, 0.7697, 0.733], ["O", 0.9359, 0.4737, 0.3711], ["O", 0.827, 0.3792, 0.5412], ["Si", 0.4568, 0.2778, 0.7203], ["O", 0.3306, 0.716, 0.6567], ["Si", 0.0838, 0.8793, 0.6859], ["Hf", 0.3039, 0.4541, 0.2748], ["O", 0.5355, 0.4124, 0.6913], ["Hf", 0.7918, 0.8595, 0.704], ["Si", 0.3532, 0.0267, 0.2791], ["O", 0.4519, 0.0803, 0.4629], ["O", 0.4763, 0.1796, 0.2777], ["O", 0.1326, 0.2071, 0.6592], ["O", 0.8055, 0.9662, 0.5093], ["O", 0.3086, 0.1759, 0.7035], ["O", 0.6948, 0.1692, 0.8144], ["O", 0.5415, 0.1927, 0.7243], ["O", 0.0998, 0.5927, 0.5433], ["Si", 0.344, 0.5961, 0.63], ["O", 0.78, 0.9852, 0.6603], ["Hf", 0.9745, 0.879, 0.3486], ["O", 0.0218, 0.7741, 0.5419], ["Si", 0.2883, 0.8281, 0.6476], ["O", 0.6417, 0.3825, 0.4821], ["O", 0.2643, 0.8483, 0.5069], ["O", 0.5723, 0.3101, 0.5685], ["Hf", 0.1213, 0.5118, 0.366], ["Hf", 0.6079, 0.2721, 0.7985], ["O", 0.3466, 0.9644, 0.3311], ["O", 0.4849, 0.3014, 0.3773], ["O", 0.5958, 0.7622, 0.3461], ["O", 0.4658, 0.4618, 0.5617], ["Hf", 0.1569, 0.6879, 0.7621], ["O", 0.3586, 0.9294, 0.2388], ["O", 0.2885, 0.2812, 0.4425], ["Si", 0.5259, 0.8564, 0.7592], ["O", 0.1481, 0.4076, 0.3143], ["O", 0.7087, 0.2576, 0.3984], ["O", 0.9248, 0.8339, 0.2842], ["O", 0.2593, 0.3708, 0.8283], ["O", 0.5245, 0.5257, 0.2979], ["Hf", 0.5085, 0.5577, 0.7188], ["Si", 0.7193, 0.049, 0.8337], ["O", 0.829, 0.7565, 0.484], ["O", 0.6094, 0.9075, 0.8084], ["O", 0.1616, 0.9921, 0.6455], ["Si", 0.8008, 0.3402, 0.3528], ["Si", 0.7233, 0.8314, 0.382], ["O", 0.0938, 0.8129, 0.3616], ["O", 0.8445, 0.9826, 0.3626], ["Si", 0.9698, 0.4777, 0.5131], ["O", 0.8458, 0.241, 0.3268], ["O", 0.1028, 0.0616, 0.8108], ["H", 0.1616, 0.3298, 0.2028], ["H", 0.3742, 0.8579, 0.249], ["H", 0.8821, 0.6721, 0.2058], ["H", 0.948, 0.0332, 0.2292], ["H", 0.531, 0.2689, 0.8905], ["H", 0.2266, 0.1127, 0.9265], ["H", 0.6972, 0.982, 0.9101], ["H", 0.9336, 0.7263, 0.8297]]}, "definitions": "The barrier for holes is the channel's valence edge less the insulator's, and that for electrons is the insulator's conduction edge less the channel's. By our own rule, the glass's valence edge passes over one filled level for every 20 anions, which in oxides usually puts it 0.2 to 0.7 eV under the highest, and with nitrogen can put it further. Its conduction edge passes over up to as many empty levels that are spread over fewer than ten atoms.", "run_times": ["r²SCAN and HSE06 on the channel in our DFT code, 2 runs (3 to 12 atoms): 24 to 45 s each on 16 vCPUs (AMD EPYC, Intel Xeon).", "melt, quench and vibrations of the glass with PET-MAD, 6 runs (111 atoms): 2,100 to 2,562 s each on 4 vCPUs (AMD EPYC).", "r²SCAN relaxation of the glass in our DFT code, 6 runs (111 atoms): 136 to 384 s each on 16 vCPUs (AMD EPYC, Intel Xeon).", "levels of the glass in our DFT code, once with HSE06 and twice with dielectric-dependent PBE0, 6 runs (111 atoms): 381 to 595 s each on 16 vCPUs (AMD EPYC, Intel Xeon).", "melt and quench of the film with PET-MAD, 16 runs (141 atoms): 845 to 2,476 s each on 4 vCPUs (AMD EPYC, Intel Xeon).", "relaxation of the sheet on the film with PET-MAD and D3, 16 runs (177 atoms): 141 to 790 s each on 4 vCPUs (AMD EPYC, Intel Xeon).", "r²SCAN+rVV10 relaxation of the stack in our DFT code, 16 runs (177 atoms): 93 to 211 s each on 16 vCPUs (AMD EPYC)."]}